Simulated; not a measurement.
{"property": "capture of carriers at a defect's level", "host": "diamond", "formula": "C", "space_group": "Fd-3m", "defect": "Si on a site of C next to Sn on a site of C", "symbol": "Si_C–Sn_C", "level": "(+2/+1)", "series": ["Capture at the levels of Si_C–Sn_C in diamond", "Capture at the (+2/+1) level of Si_C in diamond, alone and with a neighbouring defect", "Capture at the (+2/+1) level of Sn_C in diamond, alone and with a neighbouring defect"], "method": "Every value is calculated by DFT, and not measured, in our plane-wave PAW DFT code. Each is under its method's name: the screened hybrid HSE06; DD-r²SCAN, which is r²SCAN with a share of 1/ε∞ = 0.173 of unscreened exact exchange; the middle-range hybrid HISS; or plain r²SCAN, whose gap is too narrow. The cell has 216 sites, on r²SCAN's lattice, with a shifted 2×2×2 k-mesh and smooth cutoffs centred on 390 eV (HSE06, DD-r²SCAN, HISS and r²SCAN). Each charge's start came from a search of many sites, shapes and spins in r²SCAN and HSE06, on an earlier build. HSE06 relaxed those starts. To find two states that a downhill path joins, one charge's structure is then given the other charge and relaxed. Each method relaxed both states at those spins, and followed each along the line through the minima, with closed shells kept unpolarised. Lower electronic states were searched for at both minima's structures, and not at the other points. The points take a looser SCF tolerance than the default, which moved a test's energy by under 0.2 meV. Where the carrier leaves its orbital on the defect, the difference of the two curves is extended as a straight line. Levels have Kumagai and Oba's correction (Phys. Rev. B 89, 195205), and count from that method's own band edges. Cross-sections follow Alkauskas, Yan and Van de Walle (Phys. Rev. B 90, 075202), on each method's anharmonic curves. All take HSE06's electron–phonon coupling with the bands within 26 meV of the edge, uncorrected for the cell's charge, and a point charge's Sommerfeld factor at HSE06's harmonic mean mass. That analysis is by our own code. There is no spin–orbit coupling, dispersion term, vibrational entropy or narrowing of the gap by vibrations.", "lab_check": {"result": "This kind missed most of the marks that were set before it was compared with measurements. Only its levels passed. The figures are HSE06's, mostly for Si, Ge and GaN, and no gate oxide or silicon nitride was checked.", "levels": "Passed in HSE06 and DD-r²SCAN, and missed in the other two. 55 of 57 were found, and missed by 0.13 eV on average (10% of the gap), and by up to 0.67. DD-r²SCAN's missed by 0.13, HISS's by 0.18 and r²SCAN's by 0.28. Differences within a host missed by 0.14 eV, which is 90% of their mean size, though those over 0.2 eV had the right sign in 93% of pairs. The only three in oxides (Ga₂O₃ and ZnO) were all about 0.4 eV too shallow (34 to 71% of their depth). HSE06's gaps of GaN and AlN are 8% too narrow, and the other hybrids' 5 to 16% too wide. Oxides' gaps may be further off.", "relaxation_energies": "Missed. 20 were too large by 0.17 eV on average (53% of the measured mean), as an offset and not a factor, and the other hybrids' were larger still. In GaN about 0.07 eV of that comes from how the measured ones are defined. Changes within a host were good to 28%, and those over 0.1 eV had the right sign in 96% of pairs. Ten phonon energies were 37% too low, largely as they leave out the ions beyond the cell.", "light": "Missed. All 16 energies were too low, by 0.45 eV on average (17%; DD-r²SCAN's missed by 12% and HISS's by 11%) and by up to 1.3 in ZnO, though changes over 0.2 eV within a host all had the right sign. Ten widths in GaN were within 11% on average, but their order was unreliable.", "cross_sections": "Missed badly. 30 of 44 got a value. The 16 that release under three times their relaxation energy were off by a median factor of 10, and by up to 10⁵. The other 14 were off by a median factor of about 6,000, and by up to 10¹⁰ or more, nearly all too low, as were all 7 at attractive centres.", "barriers": "Missed. The cross-sections' own had a value for only 11, which missed by 0.02 eV on average, or as much as their size. Of the 16 classical barriers on the curves, 8 were under 0.1 eV, and the rest were 0.12 to 2.3 eV. So a high barrier or a small cross-section here doesn't show that the real capture is slow."}, "known_error": "A random sample, of 69 levels of 25 defects, was repeated in HSE06 in a cell about twice as large, at one k-point. In gaps over 2 eV the levels moved by 0.3% of the gap on average, the relaxation energies by 1.5% of their mean and the barriers by 5% of theirs. In narrower gaps those were 1.3%, 7% and 27%, the last mostly in a few cases. Cross-sections typically moved under twofold, but at worst by over 10⁵ (in Ge). By the later, fuller set of those repeats, about one in nine distances between the minima, and one in seven Huang–Rhys factors, moved by 10% or more. Searching 26 crossings in all coordinates changed their barriers by about 20% of their mean, and lowered 5 by over 0.1 eV. In a small cell, VASP's HSE06 repeated 172 sums of the two relaxation energies to 0.3% of their mean in the wider gaps, and to 0.5% in the narrower. In one more it ended in another electronic state, and was 55% higher. A barrier that rests on an extended curve is rough. Searching 61 defects again, with three times the random moves, found a lower state at 7 of their 183 stable charges (4%).", "definitions": "Q is the mass-weighted distance along the straight line from the higher charge's minimum (x = 0) to the lower's (x = 1). A charge's relaxation energy is its energy at the other's structure above its own minimum. Its phonon energy is from the cell's curvature along Q about that minimum, and its Huang–Rhys factor counts the phonons in its relaxation. A barrier on the curves is the least classical energy at which the two states meet, with the carrier at its band's edge. Tunnelling or a crossing off the line can make a real activation energy far lower, and a repulsive centre's field adds to it. Marcus's is (released − λ)²/4λ, for the mean relaxation energy λ, where the two are within twofold. A capture is inverted if it releases more than the final charge's relaxation energy. Light's energies are vertical ones, between the level and that band's edge. They're given where they lie in the gap and both charges keep the carrier on the defect, and don't show that it glows. A width is at half height, for a Gaussian. It takes one vibration along the line for all those in the cell, and so is narrower than they would give wherever soft and stiff ones both take part. A cross-section is for direct capture by many phonons alone, into one final structure, and is the coefficient over √(3kT/m), with the density-of-states mass. It leaves out capture through excited or hydrogen-like states, other vibrations, Auger capture and light, so a real one can be far larger. The carrier is taken to be in its band, though many oxides trap holes by themselves. A host's atom between the sites, with an empty site beside it, has sometimes just swung aside by about 1 Å, with its bonds whole. A small v is a vacancy.", "band_gap_eV": {"HSE06": 5.29, "DD-r²SCAN": 5.59, "HISS": 6.02, "r²SCAN": 4.36}, "level_above_valence_band_eV": {"HSE06": 1.19, "DD-r²SCAN": 1.35, "HISS": 1.45, "r²SCAN": 0.8}, "distance_between_the_minima_u½Å": {"HSE06": 3.5, "DD-r²SCAN": 3.65, "HISS": 3.69, "r²SCAN": 3.58}, "longest_move_of_an_atom_Å": {"HSE06": 0.38, "DD-r²SCAN": 0.39, "HISS": 0.4, "r²SCAN": 0.39}, "states": [{"charge": 2, "net_spin_μB": 0, "structure_in_HSE06": "One Sn lies on a 4-fold site of C, with 6 C at 1.91 to 2.47 Å and 1 Si at 2.32 Å. One Si lies 0.98 Å from a 4-fold site of C, with 9 C at 1.74 to 2.20 Å and 1 Sn at 2.32 Å. Those two atoms are 2.32 Å apart.", "relaxation_energy_eV": {"HSE06": 1.05, "DD-r²SCAN": 1.13, "HISS": 1.19, "r²SCAN": 1.01}, "phonon_energy_meV": {"HSE06": 34, "DD-r²SCAN": 35, "HISS": 35, "r²SCAN": 34}, "Huang_Rhys_factor": {"HSE06": 31.0, "DD-r²SCAN": 33.0, "HISS": 34.0, "r²SCAN": 30.0}}, {"charge": 1, "net_spin_μB": 1, "structure_in_HSE06": "One Sn lies on a 4-fold site of C, with 6 C at 1.88 to 2.55 Å and 1 Si at 2.18 Å. One Si lies 0.59 Å from a 4-fold site of C, with 6 C at 1.70 to 2.16 Å and 1 Sn at 2.18 Å. Those two atoms are 2.18 Å apart.", "relaxation_energy_eV": {"HSE06": 0.98, "DD-r²SCAN": 1.04, "HISS": 1.13, "r²SCAN": 0.93}, "phonon_energy_meV": {"HSE06": 27, "DD-r²SCAN": 27, "HISS": 28, "r²SCAN": 26}, "Huang_Rhys_factor": {"HSE06": 36.0, "DD-r²SCAN": 39.0, "HISS": 41.0, "r²SCAN": 36.0}}], "electron_capture": {"reaction": "Si_C–Sn_C(+2) + e⁻ → Si_C–Sn_C(+1)", "centre": "attractive", "energy_released_eV": {"HSE06": 4.11, "DD-r²SCAN": 4.24, "HISS": 4.57, "r²SCAN": 3.55}, "barrier_rests_on_an_extended_curve_in": "HSE06, DD-r²SCAN, HISS and r²SCAN", "barrier_on_the_curves_eV": {"HSE06": "over 2.5", "DD-r²SCAN": "over 2.5", "HISS": "over 2.5", "r²SCAN": "over 2.5"}, "Marcus's_barrier_eV": {"HSE06": 2.35, "DD-r²SCAN": 2.29, "HISS": "over 2.5", "r²SCAN": 1.72}, "emitted_light_eV": {"HSE06": 3.13, "DD-r²SCAN": 3.2, "HISS": 3.45, "r²SCAN": 2.63}, "its_width_at_0_K_eV": {"HSE06": 0.35, "DD-r²SCAN": 0.35, "HISS": 0.38, "r²SCAN": 0.32}, "absorbed_light_that_frees_the_carrier_eV": {"HSE06": 5.16, "DD-r²SCAN": 5.37, "HISS": 5.76}, "doubts_on_the_cross_section": "In HSE06 the capture releases over three times its relaxation energy, where one vibration gives far too little, and other routes usually take over. An attractive centre often captures much faster through its hydrogen-like states.", "direct_multiphonon_cross_section_at_300_K_cm²": {"HSE06": "under 1e-24", "DD-r²SCAN": "under 1e-24", "HISS": "under 1e-24", "r²SCAN": "under 1e-24"}, "in_HSE06": {"coupling_eV_per_u½Å": 0.015, "coupling_taken_at": "Si_C–Sn_C(+1)", "Sommerfeld_factor_at_300_K": 34.0}}, "hole_capture": {"reaction": "Si_C–Sn_C(+1) + h⁺ → Si_C–Sn_C(+2)", "centre": "repulsive", "energy_released_eV": {"HSE06": 1.19, "DD-r²SCAN": 1.35, "HISS": 1.45, "r²SCAN": 0.8}, "barrier_on_the_curves_eV": {"HSE06": 0.01, "DD-r²SCAN": 0.02, "HISS": 0.03, "r²SCAN": 0.02}, "Marcus's_barrier_eV": {"HSE06": 0.01, "DD-r²SCAN": 0.02, "HISS": 0.02, "r²SCAN": 0.01}, "emitted_light_eV": {"HSE06": 0.13, "DD-r²SCAN": 0.22, "HISS": 0.25}, "absorbed_light_that_frees_the_carrier_eV": {"HSE06": 2.16, "DD-r²SCAN": 2.39, "HISS": 2.57, "r²SCAN": 1.73}, "direct_multiphonon_cross_section_at_300_K_cm²": {"HSE06": 2e-17, "DD-r²SCAN": 1.5e-17, "HISS": 1.2e-17, "r²SCAN": 9.4e-18}, "its_range_among_the_hybrids_in_decades": 0.2, "in_HSE06": {"coupling_eV_per_u½Å": 0.033, "coupling_taken_at": "Si_C–Sn_C(+2)", "Sommerfeld_factor_at_300_K": 0.00097, "coefficient_at_300_K_cm³_per_s": 3.1e-10, "cross_section_cm²": {"150 K": 2.6e-18, "450 K": 4.9e-17}, "its_activation_energy_near_300_K_eV": 0.06}}, "agreement_between_methods": {"the_level_lies": {"in the gap's lower half": "HSE06, DD-r²SCAN, HISS and r²SCAN"}, "the_lower_barrier_on_the_curves_is": {"the hole's": "HSE06, DD-r²SCAN, HISS and r²SCAN"}, "the_electron's_capture_is": {"inverted": "HSE06, DD-r²SCAN, HISS and r²SCAN"}, "the_hole's_capture_is": {"inverted": "HSE06, DD-r²SCAN and HISS", "not inverted": "r²SCAN"}, "range_of_λ_among_the_hybrids_as_percent_of_its_mean": 13}, "atoms_in_HSE06": {"orbital_that_takes_the_carrier": "By Löwdin's projections at x = 0.5 and one k-point, which can make like atoms differ, it has 30% on Sn1 (mostly p) and 19% on Si1 (mostly p), and 3% on the half of the atoms that is furthest from the defect.", "bonds_and_near_distances_that_change_most_Å_from_+2_to_+1": ["C10–Si1 2.198 → 2.485", "C12–Si1 2.198 → 2.485", "C11–Si1 2.198 → 2.485", "C3–Sn1 2.468 → 2.748", "C2–Sn1 2.468 → 2.748", "C1–Sn1 2.468 → 2.748"], "columns": "atom | place at x = 0, in Å from the defect's middle | move to x = 1, in Å | moments at x = 0 and 1, in μB", "nearest_atoms": ["Sn1 | 0.67 0.67 -0.67 | 0.14 0.14 -0.14 | 0.00 0.26", "Si1 | -0.67 -0.67 0.67 | 0.22 0.22 -0.22 | 0.00 0.18", "C1 | -1.06 -1.06 -0.97 | -0.07 -0.07 0.02 | 0.00 0.05", "C2 | -1.06 0.97 1.06 | -0.07 -0.02 0.07 | 0.00 0.05", "C3 | 0.97 -1.06 1.06 | -0.02 -0.07 0.07 | 0.00 0.05", "C4 | -1.95 -0.06 1.95 | -0.01 -0.02 0.01 | 0.00 0.03", "C5 | -0.06 -1.95 1.95 | -0.02 -0.01 0.01 | 0.00 0.03", "C6 | -1.95 -1.95 0.06 | -0.01 -0.01 0.02 | 0.00 0.03", "C7 | 1.83 1.83 0.32 | 0.03 0.03 0.03 | 0.00 0.03", "C8 | 1.83 -0.32 -1.83 | 0.03 -0.03 -0.03 | 0.00 0.03", "C9 | -0.32 1.83 -1.83 | -0.03 0.03 -0.03 | 0.00 0.03", "C10 | -2.82 -0.99 0.99 | 0.01 -0.01 0.01 | 0.00 0.01", "C11 | -0.99 -2.82 0.99 | -0.01 0.01 0.01 | 0.00 0.01", "C12 | -0.99 -0.99 2.82 | -0.01 -0.01 -0.01 | 0.00 0.01"]}, "curves_in_HSE06": {"columns": "x | Q in u½Å | the cell's energy in eV above its own minimum, of Si_C–Sn_C(+2) | of Si_C–Sn_C(+1). Brackets mark a point that the curve leaves out, as one charge's electrons are changing their state there or before it, and a dash one that wasn't obtained.", "points": ["-1.05 | -3.67 | 2.606 | –", "-0.79 | -2.77 | 1.415 | (3.605)", "-0.54 | -1.90 | 0.623 | 2.549", "-0.31 | -1.09 | 0.189 | 1.764", "0.00 | 0.00 | 0.000 | 0.976", "0.25 | 0.88 | 0.097 | 0.536", "0.50 | 1.75 | 0.341 | 0.238", "0.75 | 2.63 | 0.672 | 0.062", "1.00 | 3.50 | 1.054 | 0.000", "1.38 | 4.84 | 1.746 | 0.175", "1.69 | 5.92 | 2.484 | 0.646", "1.97 | 6.91 | 3.418 | 1.436", "2.25 | 7.89 | 4.672 | 2.626"]}, "host_crystal": {"primitive_cell_Å": ["0.0000 1.7799 -1.7799", "-1.7799 -1.7799 0.0000", "0.0000 1.7799 1.7799"], "supercell_matrix": [[-3, 0, 3], [-3, 0, -3], [-3, -6, -3]], "nearest_image_Å": 10.7, "means_over_directions_in_r²SCAN": {"optical_permittivity": 5.78, "static_permittivity": 5.78}, "masses_of_one_band_and_valley_in_HSE06": {"electron": {"density_of_states": 0.48, "harmonic_mean": 0.37}, "hole": {"density_of_states": 0.61, "harmonic_mean": 0.33}}}, "notes_on_the_results": {"notes_with_values_in_HSE06_unless_they_name_another_method": ["In the search for starts this pair at +2 and +1 lay above its separated parts at every Fermi level, so there it isn't bound, and would last only while they can't move."]}, "run_times": ["HSE06 relaxation and search for lower electronic states in our DFT code, 3 runs (216 atoms): 20 to 30 s each on one H100.", "HSE06 in our DFT code: both charges' relaxations, the points of both curves, and the searches for lower electronic states (216 atoms): 186 s on one H100.", "HSE06 relaxation of the perfect supercell, and band edges in the primitive cell, in our DFT code (216 atoms): 9 s on one H200.", "HSE06 electron–phonon couplings with the band edges in our DFT code (216 atoms): 96 s on one H100.", "DD-r²SCAN in our DFT code: both charges' relaxations, the points of both curves, and the searches for lower electronic states (216 atoms): 211 s on one H100.", "DD-r²SCAN relaxation of the perfect supercell, and band edges in the primitive cell, in our DFT code (216 atoms): 15 s on one H200.", "HISS in our DFT code: both charges' relaxations, the points of both curves, and the searches for lower electronic states (216 atoms): 252 s on one H100.", "HISS relaxation of the perfect supercell, and band edges in the primitive cell, in our DFT code (216 atoms): 27 s on one H200.", "r²SCAN in our DFT code: both charges' relaxations, the points of both curves, and the searches for lower electronic states (216 atoms): 1,194 s on 32 vCPUs (Intel Xeon 6975P-C).", "r²SCAN relaxation of the perfect supercell, and band edges in the primitive cell, in our DFT code (216 atoms): 27 s on 32 vCPUs (Intel Xeon)."]}